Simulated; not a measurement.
{"formula": "La6SbTe3S2", "space_group": "C2/m", "property": "orbital make-up of the electronic states", "method": {"name": "r²SCAN+rVV10, with Löwdin's projections of the states", "program": "our DFT code", "known_error": "In our tests on 61 crystals, our DFT code and VASP agreed within 0.05 eV on a centre and 1 point on a share nine times in ten, but another choice of orbitals often changes a share by 10 to 60% of itself, and typically moves a centre by 0.1 eV, or by 0.3 for an early metal's d and 0.7 for a metal's p."}, "notes": ["Our DFT code projects the states on free atoms' orbitals, made orthogonal by Löwdin's method, and our own script averages over energy, so counts and shares are approximate.", "A shell's centre is the mean energy of the middle 80% of its filled states, over all its element's atoms, and its marks are the means around their 10% and 90% points. Its count includes its share of the bonds, so a formally empty shell has one too.", "Energies are from the Fermi level, and states are counted down to −12 eV, or −17 for La 5d, Sb 5s, Sb 5p, Te 5s, Te 5p and S 3p. A shell may have gaps between its marks, so its centre is a mean and needn't be a level. Weight in a distant band can pull a mark far out, and the centre too.", "Densities of states are of both spins, and are converged to about 5%, except beside narrow peaks and in dips. Those at the Fermi level are averaged over about 0.1 eV, so beside a steep edge they take in its tail.", "The rest of the states lies in shells that aren't named, such as most elements' outer s, or in no orbital, as between the atoms. Most metals' empty p shells aren't projected on, so their neighbours' counts and shares take in part of that weight.", "The d shell of La is wide enough to take in part of the neighbours' states, so its weight in the filled states and at the Fermi level can be too high.", "The f shell of La is empty in the free atom, so its count is mixed in from other states, and its weight in the filled states and at the Fermi level depends much on the projection.", "These states are calculated without spin–orbit coupling, which would split Sb 5p and Te 5p."], "structure": {"cell": {"a": 7.627, "b": 13.201, "c": 7.815, "beta": 109}, "sites": [["La", "4i", 0.2768, 0, 0.7818], ["La", "8j", 0.2487, 0.1747, 0.2227], ["Sb", "2a", 0, 0, 0], ["Te", "2d", 0, 0.5, 0.5], ["Te", "4h", 0, 0.1606, 0.5], ["S", "4g", 0, 0.3322, 0]], "relaxed_in": "r²SCAN+rVV10", "starting_structure": "a calculated one from the Alexandria database"}, "values": {"filled_shells": {"La 5d": {"electrons_per_atom": 2.1, "centre_eV": null, "lower_mark_eV": null, "upper_mark_eV": -0.3}, "La 4f": {"electrons_per_atom": 0.2, "centre_eV": -2.19, "lower_mark_eV": -4.7, "upper_mark_eV": -0.1}, "Sb 5s": {"electrons_per_atom": 1.4, "centre_eV": -9.4, "lower_mark_eV": -9.4, "upper_mark_eV": -9.1}, "Sb 5p": {"electrons_per_atom": 3.6, "centre_eV": -2.56, "lower_mark_eV": -3.7, "upper_mark_eV": -2.2}, "Te 5s": {"electrons_per_atom": 1.6, "centre_eV": -12.0, "lower_mark_eV": -12.1, "upper_mark_eV": -11.9}, "Te 5p": {"electrons_per_atom": 4.4, "centre_eV": -3.71, "lower_mark_eV": -4.6, "upper_mark_eV": -2.8}, "S 3p": {"electrons_per_atom": 4.5, "centre_eV": -4.68, "lower_mark_eV": -5.1, "upper_mark_eV": -3.8}}, "states_at_the_fermi_level_per_eV_per_atom": 0.48, "mean_states_per_eV_per_atom_in_ranges_from_the_fermi_level": {"−1.5 to 0 eV": 0.28, "−0.3 to 0 eV": 0.47, "0 to 0.3 eV": 0.47, "0 to 1.5 eV": 1.31}, "shares_at_the_fermi_level_percent": {"La 5d": 74, "La 4f": 14, "Te 5p": 4, "Sb 5p": 2, "S 3p": 1, "the rest": 5}, "states_at_the_fermi_level_per_eV_per_atom_of_its_element": {"La 5d": 0.71, "La 4f": 0.14, "Sb 5s": 0.004, "Sb 5p": 0.089, "Te 5s": 0.002, "Te 5p": 0.069, "S 3p": 0.03}}, "ground_state": {"method": "r²SCAN+rVV10", "program": "our DFT code", "energy_above_hull_meV_per_atom": 33, "magnetic_order": "none"}, "notes_on_the_results": {"notes": ["Part of La 5d lies far down, among the s bands, which pull its lower mark down to −8.3 eV, and can pull its centre too, which comes out at −2.98 eV, so neither is given as a value.", "Within 1.5 eV of the Fermi level the density of states, per eV and atom and averaged over about 0.1 eV, is highest (5.91) at the upper end of that range. Unaveraged, it is under 0.002, as in a gap or a very light band, from about −1.82 to −1.47 eV."]}, "run_times": {"this_property": ["Our DFT code, r²SCAN+rVV10 single point with density of states (12 atoms, 180 k-points, 1,089-point k-mesh for the density of states): 97 s on 16 vCPUs (AMD EPYC)."]}}